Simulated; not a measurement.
{"formula": "CrAm2SbO7", "space_group": "Imma", "property": "relaxed structure and formation energy", "method": {"name": "r²SCAN+U (U = 1 eV on Cr)", "program": "dft", "known_error": "On oxides and halides with a U in our tests, it missed measured formation enthalpies by 0.03 eV per atom and volumes by 1% on average."}, "notes": ["DFT took every step of the relaxation. No distortion of lower symmetry was looked for, except any that an order of spins or orbitals brings, so the crystal may be unstable against one.", "The values with spin–orbit coupling rest on a further run, with no atom moved and the spins started along c. All the others leave it out. With Pa to Cm we haven't tested the coupling's effect on the formation energy against measurement, and it can differ much between functionals and between programs.", "The hull is built from a list of measured and predicted phases of these elements, in the same method. Most of those were relaxed by a learned potential and then loosely by DFT, which in a few left the potential's cell as it was.", "The energies of the metals with a U, and of O₂, F₂ and Cl₂, each have a shift that is fitted to measured formation enthalpies.", "The density takes Am's mass number as 243.", "A label such as Am1 counts that element's sites, in the structure's order.", "Our list of phases has no other structure of this formula, so none was compared.", "Nearly all the compounds of Am from which the hull is built are copies of like elements' compounds, so a missing competing phase is likelier than usual.", "A partly filled 5f shell has several states in r²SCAN, and a calculation can end in one that is up to 0.1 eV per atom above the lowest, with another gap and another ranking of the magnetic orders. In our tests against measurement, r²SCAN bound trivalent americium too weakly, by about 0.8 eV for each Am atom, and tetravalent by 0.4. So it can make americium divalent where it really isn't.", "The moments on americium are the spins alone, without the orbital moment. In trivalent americium, the usual kind, the orbital moment cancels the spin, so americium may really have no moment.", "Americium has no stable isotope, so this crystal is radioactive.", "Its two gaps alone don't show whether spin–orbit coupling has inverted the bands.", "r²SCAN+U can choose the wrong magnetic order, or give one to a crystal that really has none."], "caution": "Some of these results are doubtful; see the notes after them.", "values": {"formation_energy_eV_per_atom": -2.678, "energy_above_hull_meV_per_atom": 0, "band_gap_eV": 0.22, "gap_is_direct": false, "least_direct_gap_eV": 0.29, "density_g_per_cm3": 9.19, "volume_Å3_per_atom": 12.68, "magnetic_order": "ferrimagnetic", "kind_of_order_is_decided_in_this_method": true, "net_moment_μB_per_formula_unit": 9.0, "formation_energy_with_spin_orbit_eV_per_atom": -2.695, "band_gap_with_spin_orbit_eV": 0.21, "dimensions_of_bonding": 3, "is_polar": false, "nearest_neighbours_Å": {"Sb–O": 1.98, "Cr–O": 2.03, "Am–O": 2.22}, "neighbours": {"Cr": "6 O (4 at 2.03 and 2 at 2.04 Å) [CrO₆ octahedron, angles 83 to 97°]", "Am1": "8 O (2 at 2.27, 2 at 2.50 and 4 at 2.57 Å)", "Am2": "8 O (2 at 2.22, 4 at 2.55 and 2 at 2.56 Å, the nearest two 180° apart)", "Sb": "6 O (4 at 1.98 and 2 at 2.01 Å) [SbO₆ octahedron, angles 84 to 96°]", "O1": "2 Cr at 2.04 Å (128° apart) and 2 Am at 2.50 Å", "O2": "2 Sb at 2.01 Å (133° apart) and 2 Am at 2.56 Å", "O3": "4 Am (2 at 2.22 and 2 at 2.27 Å)", "O4": "1 Sb at 1.98 Å, 1 Cr at 2.03 Å (Sb–O–Cr 132°) and 2 Am at 2.55 and 2.57 Å"}, "shortest_distances_of_other_pairs_Å": {"Cr–Cr": 3.66, "Am–Am": 3.66, "Am–Sb": 3.66, "Cr–Am": 3.66, "Cr–Sb": 3.66, "Sb–Sb": 3.69}, "lowest_mixture_of_other_formulas": [{"formula": "Am3SbO7", "space_group": "Cmcm", "share_of_atoms": 0.5, "formation_energy_eV_per_atom": -2.902, "structure_is_by_analogy": true}, {"formula": "AmSbO4", "space_group": "P2_1/c", "share_of_atoms": 0.273, "formation_energy_eV_per_atom": -2.45, "structure_is_by_analogy": true}, {"formula": "Cr2O3", "space_group": "R-3c", "share_of_atoms": 0.227, "formation_energy_eV_per_atom": -2.375, "structure_is_from": "the Materials Project"}], "energy_above_that_mixture_meV_per_atom": -19}, "structure": {"cell": {"a": 7.322, "b": 7.381, "c": 10.323}, "sites": [["Cr", "4c", 0.25, 0.25, 0.25], ["Am", "4a", 0, 0, 0], ["Am", "4d", 0.25, 0.25, 0.75], ["Sb", "4b", 0, 0, 0.5], ["O", "4e", 0, 0.25, 0.1636], ["O", "4e", 0, 0.25, 0.5769], ["O", "4e", 0, 0.25, 0.8723], ["O", "16j", 0.1998, 0.0437, 0.3748]], "relaxed_in": "r²SCAN+U (U = 1 eV on Cr)", "before_relaxation": {"source": "a guess, made by putting other elements into another crystal's structure, with its cell estimated from like compounds, by learned potentials and a fit to DFT's volumes", "space_group": "Imma", "cell": {"a": 7.309, "b": 7.36, "c": 10.314}, "sites": [["Cr", "4c", 0.25, 0.25, 0.25], ["Am", "4a", 0, 0, 0], ["Am", "4d", 0.25, 0.25, 0.75], ["Sb", "4b", 0, 0, 0.5], ["O", "4e", 0, 0.25, 0.1632], ["O", "4e", 0, 0.25, 0.579], ["O", "4e", 0, 0.25, 0.873], ["O", "16j", 0.2021, 0.0397, 0.3745]]}}, "notes_on_the_results": {"notes": ["Through its 6 O, Cr shares edges with 6 Am, and corners with 2 Cr (Cr–O–Cr 128°) and 4 Sb. Through its 8 O, Am1 shares edges with 4 Cr, 6 Am and 2 Sb. Through its 8 O, Am2 shares edges with 2 Cr, 6 Am and 4 Sb. Through its 6 O, Sb shares edges with 6 Am, and corners with 4 Cr and 2 Sb (Sb–O–Sb 133°).", "The formation energy is relative to Cr's fitted energy, distorted double hcp Am (antiferromagnetic in r²SCAN, unlike the real metal), rhombohedral Sb and O₂'s fitted energy.", "The relaxed crystal is itself among the listed phases, one built by analogy with a form of Gd₂CrSbO₇.", "Occupations of the d shells' natural orbitals, out of 1 for each spin, with U = 1 eV on Cr: Cr, majority 0.98 × 3, 0.32, 0.28 and minority 0.24, 0.21, 0.09, 0.08, 0.07.", "The electrons with a U may settle in several states, and this is the lowest that a search found in this cell.", "The band gap is indirect, from Γ to the zone-boundary point k = (0.5, 0, 0.5). Both edges of the gap belong to the majority spin. The least direct gap within one spin lies at Γ. r²SCAN puts the filled 5f levels of americium too high and the empty ones too low, so the real gap may be much wider than r²SCAN's, as it was by 1.5 to 2 eV in our tests of three dioxides. Here k is in the reciprocal axes of the conventional cell."]}, "run_times": {"relaxation_and_ground_state": ["r²SCAN+U single point, 10 runs (22 atoms, spin-polarised): from 54 s (3×3×3 k-mesh, light settings) to 2.3 min (45 k-points) on 4 vCPUs (Intel Xeon), summing to 16 min.", "r²SCAN+U single point, 28 runs (spin-polarised): from 19 s (22 atoms, 48 k-points, light settings) to 1.9 min (22 atoms, 192 k-points) on 16 vCPUs, summing to 25 min.", "r²SCAN+U search for the lowest filling of the orbitals, 2 runs (22 atoms, 2×2×2 k-mesh, spin-polarised, light settings): 41 s to 1.9 min each on 4 vCPUs (Intel Xeon).", "r²SCAN+U relaxation, 2 runs (22 atoms, spin-polarised): 80 s (5×5×5 k-mesh, 4 steps) and 2.6 min (4×4×4 k-mesh, 8 steps) on 16 vCPUs.", "r²SCAN+U single point with band energies, 4 runs (22 atoms, spin-polarised): from 43 s (48 k-points, bands at 15 k-points) to 1.7 min (5×5×5 k-mesh, bands at 97 k-points) on 16 vCPUs (Intel Xeon), summing to 4.2 min.", "r²SCAN+U+SOC single point with band energies, 2 runs (22 atoms, 48 k-points): 6.3 min (bands at 15 k-points) and 12 min (with a search for the band edges over many further k-points) on 16 vCPUs (Intel Xeon).", "Together these used 15 vCPU-hours."]}}